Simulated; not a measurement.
{"formula": "ZnBeTe2", "space_group": "Pmn2_1", "property": "point defect", "of": {"defect": "Al on Zn's site"}, "method": {"name": "HSE06 supercell at one k-point, with the atoms held where r²SCAN+rVV10 left them after a search in PBEsol, and corrected for its size", "program": "VASP 6.6.1, with our DFT code for the band gap and the permittivities, and pydefect 0.10.1 for the correction"}, "notes": ["Charges from +1 to −1 were calculated, in a supercell of 48 atoms whose images lie 9.9 Å apart. There, at one mean-value k-point, away from Γ, VASP relaxed twelve defect structures with PBEsol, and then, with r²SCAN+rVV10, the best at each charge that the defect held. A relaxation stops, often at its first step in the second functional, once it is predicted to gain under 4 meV more in the first or 8 meV in the second, and that gain is counted. One that runs out of steps may have up to 50 meV left. The size correction (after Kumagai and Oba) uses a static permittivity of 9.0 to 9.3 by axis.", "Only the nearest neighbours are listed, so longer bonds may be left out.", "The remaining notes are on the crystal's structure and ground state.", "The gap in r²SCAN+rVV10 is typically 20 to 30% too narrow, by our tests.", "With spin–orbit coupling a gap in r²SCAN+rVV10 is usually too narrow, so it needn't be nearer the real one than the gap without."], "caution": "Some of these results are doubtful; see the notes after them.", "values": {"host_band_gap_eV": 2.57, "stable_charges": [1, -1], "transition_levels": [{"charges": "+1/-1", "above_valence_band_eV": 1.96, "below_conduction_band_eV": 0.61}]}, "structure": {"cell": {"a": 4.121, "b": 7.19, "c": 6.796}, "sites": [["Zn", "2a", 0, 0.0901, 0], ["Be", "2a", 0, 0.4222, 0.4972], ["Te", "2a", 0, 0.1013, 0.3837], ["Te", "2a", 0, 0.4316, 0.8623]], "relaxed_in": "r²SCAN+rVV10", "starting_structure": "a calculated one from the Alexandria database"}, "ground_state": {"method": "r²SCAN+rVV10", "program": "our DFT code", "energy_above_hull_meV_per_atom": 24, "magnetic_order": "none"}, "notes_on_the_results": {"notes": ["VASP then ran HSE06 on three of the defect's structures and on the perfect cell, with the atoms held. Those are the states that were stable in r²SCAN or might become so, and the hybrid hasn't tested any other charge. The valence-band top is the perfect cell's highest level, moved by r²SCAN's step from its k-point to the true top, and the gap of 2.6 eV is HSE06's by our DFT code. These values leave out spin–orbit coupling, which narrows the ground state's gap by 0.25 eV.", "As the Fermi level rises through the gap, the defect's charge goes from +1 to −1. (+1/−1) lies 1.96 eV above the valence-band top and 0.61 eV below the conduction-band bottom. It takes more than one electron at once (negative U), and there the charge 0 lies 0.16 eV higher.", "Counting from the valence-band top, the study from r²SCAN+rVV10's energies, in the same gap, has (+1/−1) at 1.96 eV.", "At a charge of +1, it has 4 Te at 2.59 to 2.65 Å, where Zn had 4 Te at 2.60 to 2.63 Å. At a charge of −1, it has 1 Be at 2.60 Å, 3 Te at 2.68 to 2.80 Å and 1 Zn at 2.90 Å, where Zn had 4 Te at 2.60 to 2.63 Å (of which 1 Te is now 4.21 Å away), and lies 1.9 Å off the site.", "HSE06 often makes so wide a gap too narrow, by a few tenths of an eV or, in the widest, by over 2 eV, so levels may lie further from one edge or both than is given, and one just inside the true gap may be missed."], "on_the_method": {"known_error": "Twenty donors' levels were 0.13 eV from measured ones on average, but the eight deeper than 0.1 eV were 0.3 off and the worst 1.2."}}, "run_times": {"this_property": ["Our DFT code, r²SCAN single point, 2 runs (8 atoms): 4 s (54 k-points) and 10 s (180 k-points) on 4 vCPUs (AMD EPYC).", "Our DFT code, r²SCAN single point with band energies, 4 runs (8 atoms, 54 k-points): from 6 s (bands at 7 k-points) to 14 s (bands at 78 k-points) on 4 vCPUs (AMD EPYC), summing to 34 s.", "Our DFT code, HSE06 single point with band energies (8 atoms, 54 k-points, bands at 3 k-points): 48 s on 16 vCPUs (AMD EPYC).", "Our DFT code, r²SCAN single point with band energies (8 atoms, 108 k-points, bands at 4 k-points): 16 s on 4 vCPUs (AMD EPYC).", "Our DFT code, r²SCAN DFPT Γ-point phonons, permittivity and Born charges with their ground state (8 atoms, 72 k-points, further k-points of its own for the field's response): 38 s on 16 vCPUs (AMD EPYC).", "pydefect, finite-size charge corrections, 13 runs: 2 to 4 s each on 4 vCPUs (AMD EPYC), summing to 30 s.", "Its runs, timed or not, include those on the perfect crystal, and the semilocal search for the defect's structures."]}}